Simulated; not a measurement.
{"formula": "Hf2Al3Ge3", "space_group": "P-4m2", "property": "optical response and colour of a metal", "method": {"name": "r²SCAN", "program": "dft", "known_error": "In our tests on 21 metals, its reflectance near 633 nm missed the measured one by 4 percentage points in the median, but by 19 to 28 in copper, TiN and AuAl₂, and in an earlier test by 38 in VN."}, "notes": ["The spectrum is that of independent particles, without local fields or spin–orbit coupling. The free electrons' damping isn't calculated, but taken as 0.1 eV. The transitions between bands are smeared by 0.1 eV, and their lifetimes, which would smooth peaks and dips, are left out.", "A reflectance is a flat surface's at normal incidence, and the colour is that of its mirror reflection in daylight. They and ε are means over polarisations. The film is free-standing and has that mean ε, and the sunlight is AM1.5G. The sphere is far smaller than the wavelength, and a value for a range is a mean over photon energy. The dip is the lowest clear local minimum from 390 to 750 nm, and its place is only rough.", "The lowest plasmon is taken as the first energy at which ε₁ rises through zero with an ε₂ under 2, or under 5 if that zero is sharp. The strongest peak of energy loss can lie far higher. Over 8 eV ε₁ often grazes zero, so the plasmon can be many eV wide, and another zero could have counted. Its energy hasn't been tested against measurement."], "values": {"unscreened_plasma_energy_of_free_electrons_eV": 4.74, "least_unscreened_plasma_energy_over_polarisations_eV": 4.57, "polarisation_of_plasmon_and_onset": "none, as they are those of the mean ε", "lowest_plasmon_eV": 17.82, "interband_onset_eV": null, "reflectance_percent": {"450 nm": 59, "550 nm": 58, "633 nm": 57, "650 nm": 57}, "permittivity_at_633_nm": {"ε1": 4.5, "ε2": 26}, "dip_in_reflectance": {"wavelength_nm": 620, "reflectance_percent": 57}, "interband_ε2": {"0.5 eV": 78, "0.75 eV": 57, "1 eV": 45, "1.25 eV": 37, "1.5 eV": 30, "2 eV": 26, "3 eV": 26, "5 eV": 12}, "colour_CIELAB": {"L*": 80, "a*": 0, "b*": -1, "C*": 1}, "sunlight_absorbed_by_an_opaque_piece_percent": 38, "daylight_through_a_10_nm_film_percent": 15, "width_of_hyperbolic_range_eV": 0.0, "absorption_of_a_small_sphere_in_water_um2_per_um3": {"400 to 700 nm": 9.2, "700 to 1350 nm": 4.2}, "mean_interband_ε2_from_800_to_2500_nm": 48}, "structure": {"cell": {"a": 3.844, "c": 9.206}, "sites": [["Hf", "2g", 0, 0.5, 0.2571], ["Al", "1a", 0, 0, 0], ["Al", "1b", 0.5, 0.5, 0], ["Al", "1c", 0.5, 0.5, 0.5], ["Ge", "1d", 0, 0, 0.5], ["Ge", "2g", 0, 0.5, 0.7748]], "relaxed_in": "r²SCAN", "starting_structure": "a calculated one, made by putting other elements into a structure from the Materials Project or the Crystallography Open Database and relaxing it with the learned potential PET-OMat"}, "ground_state": {"method": "r²SCAN", "program": "dft", "energy_above_hull_meV_per_atom": 78, "magnetic_order": "none"}, "notes_on_the_results": {"notes": ["The free electrons' plasma energy is 4.74 eV (4.8 across c and 4.6 along c). The mean ε₁ first rises through zero at 1.65 eV, but with an ε₂ of 27 that is too damped to count as a plasmon. The lowest zero that is sharp, or has little loss, is the plasmon at 17.82 eV.", "The mean ε₂ of the transitions between bands is already over 1 at 0.3 eV, the lowest energy that is looked at, so no onset is given. A clear window, in which it stays under 1 just above the plasmon, is looked for only where the plasmon lies under 5 eV.", "At 633 nm, by axis, ε is 9.6 + 27i across c and −5.7 + 26i along c. Depending on the polarisation, it reflects 54% across c and 62% along c, a contrast of 8 points.", "The absorption of a small sphere of it in water has no strong, clear peak between 0.5 and 5 eV, but rises to 40 μm² per μm³ by 5 eV. The sphere's plasmon needs ε₁ near −3.5 and a small ε₂.", "From 1.33 eV to 2.34 eV, ε₁ is negative for one polarisation and positive for another, and that is the widest of several such stretches. But to count as hyperbolic it has to be larger in size than ε₂ in both, and no such range is 0.05 eV wide. Within that stretch it comes nearest at 1.74 eV, where ε is 7.9 + 25i across c and −9.2 + 29i along c."]}, "run_times": {"this_property": ["r²SCAN single point with independent-particle optics (8 atoms, 432 k-points, 104 bands, k·p interpolation between the k-points): 73 s on 4 vCPUs (AMD EPYC)."]}}